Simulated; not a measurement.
{"formula": "SrMoO4", "space_group": "I4_1/a", "property": "the band gap in LAK, TASK, mTASK or HLE17, semilocal stand-ins for a hybrid", "method": {"name": "a meta-GGA made for gaps, starting from the crystal as relaxed in r²SCAN", "program": "VASP 6.6.1", "settings": {"functional": "TASK"}, "run_in": "TASK", "in_general": "Each meta-GGA is self-consistent on the ground state's structure and magnetic order, without spin–orbit coupling. In our tests against measured gaps, mean errors for s–p semiconductors and wide-gap insulators were: TASK +0.1 and −0.5 eV, mTASK +0.4 and +0.5, LAK −0.2 and −2.4, HLE17 −0.3 and −1.7, and r²SCAN −0.6 and −2.5. All were low for oxides with empty d shells, and TASK averaged −0.7 in oxides and fluorides. VASP gives the levels, and our own scripts find the band edges. Any check in GPAW calls Libxc through a wrapper of our own for LAK and HLE17, and makes some of its PAW files afresh."}, "values": {"band_gap_in_TASK_in_eV": 4.61, "excess_of_the_least_direct_gap_over_the_band_gap_in_TASK_in_eV": 0}, "structure": {"origin_choice": 2, "cell": {"a": 5.411, "c": 11.987}, "sites": [["Sr", "4a", 0, 0.25, 0.125], ["Mo", "4b", 0, 0.25, 0.625], ["O", "16f", 0.138, 0.0137, 0.7065]], "relaxed_in": "r²SCAN", "starting_structure": "a measured one from the Crystallography Open Database"}, "notes_on_the_results": {"notes": ["Band gap in TASK, by VASP, on the structure that r²SCAN gave: 4.61 eV, direct, at Γ.", "Band gap in r²SCAN itself, by our DFT code in the ground state: 4.16 eV, direct, at Γ."]}, "run_times": {"this_calculation": ["VASP, TASK ground state and band-edge search (12 atoms, 75 k-points): 2.1 min on 16 vCPUs (AMD EPYC)."]}}